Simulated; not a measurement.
{"formula": "Bi2WO6", "space_group": "Aea2", "property": "relaxed structure and formation energy", "method": {"name": "r²SCAN", "program": "dft", "known_error": "On oxides and halides in our tests, it missed measured formation enthalpies by 0.07 eV per atom and volumes by 1% on average. Its competing phases and elements may have used one too. Put on one zero, their energies agreed within 0.13 meV per atom in nine of ten, but about one magnetic run in fifty ended in another state."}, "notes": ["A learned potential took the relaxation's first steps, and DFT finished it. No distortion of lower symmetry was looked for, except any that an order of spins or orbitals brings, so the crystal may be unstable against one.", "The values with spin–orbit coupling rest on a further run, with no atom moved. All the others leave it out. In our tests on four compounds of Pb, formation energies lay 0.12 eV per atom below measured enthalpies on average without the coupling, and 0.03 below with it.", "The hull is built from a list of measured and predicted phases of these elements, in the same method. Most of those were relaxed by a learned potential and then loosely by DFT, which in a few left the potential's cell as it was.", "In our tests the cohesive energies of 22 transition metals missed by 0.4 eV per atom on average, and a compound carries its elements' errors in proportion.", "Without spin–orbit coupling, which lowers free atoms of Tl, Pb, Bi and Po, the cohesive energy is too high.", "A label such as O1 counts that element's sites, in the structure's order.", "The formation energy is relative to rhombohedral Bi, bcc W and O₂ molecules."], "structure": {"cell": {"a": 5.497, "b": 16.555, "c": 5.518}, "sites": [["Bi", "8b", 0.0246, 0.1733, 0], ["W", "4a", 0, 0, 0.4634], ["O", "8b", 0.0776, 0.1071, 0.3889], ["O", "8b", 0.2342, 0.2495, 0.7132], ["O", "8b", 0.2433, 0.4794, 0.1707]], "relaxed_in": "r²SCAN", "before_relaxation": {"source": "a calculated one from the Materials Project", "space_group": "Aea2", "cell": {"a": 5.487, "b": 16.553, "c": 5.493}, "sites": [["Bi", "8b", 0.0236, 0.1733, 0], ["W", "4a", 0, 0, 0.4673], ["O", "8b", 0.081, 0.1076, 0.3965], ["O", "8b", 0.2378, 0.2505, 0.7206], ["O", "8b", 0.2444, 0.4784, 0.1786]]}}, "values": {"formation_energy_eV_per_atom": -1.844, "energy_above_hull_meV_per_atom": 0, "cohesive_energy_eV_per_atom": 5.13, "band_gap_eV": 2.52, "gap_is_direct": true, "least_direct_gap_eV": 2.52, "density_g_per_cm3": 9.23, "volume_Å3_per_atom": 13.95, "magnetic_order": "none", "formation_energy_with_spin_orbit_eV_per_atom": -1.732, "band_gap_with_spin_orbit_eV": 2.51, "least_direct_gap_with_spin_orbit_eV": 2.51, "dimensions_of_bonding": 3, "is_polar": true, "nearest_neighbours_Å": {"W–O": 1.79, "Bi–O": 2.18}, "neighbours": {"Bi": "6 O at 2.18 to 2.59 Å", "W": "6 O (2 at 1.79, 2 at 1.87 and 2 at 2.17 Å) [WO₆ octahedron, uneven bonds, angles 81 to 101°]", "O1": "1 W at 1.87 Å and 2 Bi at 2.43 and 2.52 Å", "O2": "4 Bi at 2.18 to 2.59 Å", "O3": "2 W at 1.79 and 2.17 Å (158° apart)"}, "shortest_distances_of_other_pairs_Å": {"Bi–Bi": 3.71, "Bi–W": 3.84, "W–W": 3.89}, "lowest_mixture_of_other_formulas": [{"formula": "Bi2W2O9", "space_group": "Pbcn", "share_of_atoms": 0.578, "formation_energy_eV_per_atom": -1.993, "structure_is_from": "the Materials Project"}, {"formula": "Bi6WO12", "space_group": "R-3", "share_of_atoms": 0.422, "formation_energy_eV_per_atom": -1.537, "structure_is_from": "Alexandria"}], "energy_above_that_mixture_meV_per_atom": -44}, "measured": ["Measured on Bi2WO6 (Pca21): density 9.5 g/cm³.", "Measured on Bi2WO6 (Pca21): formation enthalpy -1441 kJ/mol (oxide-melt solution calorimetry).", "Measured on Bi2WO6 (Pca21): volume 13.55 Å³/atom (diffraction).", "Measured on Bi2WO6 (Pca21): volume 13.53 Å³/atom (296 K, diffraction)."], "notes_on_the_results": {"notes": ["Through its 6 O, Bi shares edges with 6 Bi, and corners with 2 Bi (Bi–O–Bi 115°) and 2 W. Through its 6 O, W shares corners with 4 Bi and 4 W (W–O–W 158°).", "Another structure of this formula, a measured one (COD 2108252) in space group Pca2_1, is level with the crystal, and has nearly the same volume.", "The relaxed crystal is itself among the listed phases, one from the Materials Project, and the Materials Project or the COD lists a sample in its space group.", "No moments survive from a start with parallel spins.", "The band gap is direct, at the zone-boundary point k = (0, 1, 0). Here k is in the reciprocal axes of the conventional cell.", "Without spin–orbit coupling, a wide gap in r²SCAN of an oxide of Bi is typically within about 10% of the measured edge of absorption."]}, "run_times": {"relaxation_and_ground_state": ["r²SCAN single point, 3 runs (18 atoms): from 9 s (24 k-points) to 35 s (200 k-points) on 4 vCPUs, summing to 56 s.", "r²SCAN relaxation (18 atoms, 36 k-points, 6 steps): 42 s on 4 vCPUs (Intel Xeon Platinum 8259CL).", "r²SCAN single point with band energies, 2 runs (18 atoms, 36 k-points): 20 s (bands at 15 k-points) and 44 s (bands at 76 k-points) on 4 vCPUs (Intel Xeon).", "r²SCAN+SOC single point with band energies (18 atoms, 24 k-points, bands at 11 k-points): 31 s on 4 vCPUs (Intel Xeon 6975P-C).", "Together these used 13 vCPU-minutes."]}}